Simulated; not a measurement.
{"formula": "CaBi2HfO6", "space_group": "R3", "property": "point defect", "of": {"defect": "Li on Ca's site"}, "method": {"name": "HSE06 supercell at one k-point, with the atoms held where r²SCAN left them after a search in PBEsol, and corrected for its size", "program": "VASP 6.6.1, with our DFT code for the band gap and the permittivities, and pydefect 0.10.1 for the correction"}, "notes": ["Charges from +3 to −1 were calculated, in a supercell of 60 atoms whose images lie 10.3 Å apart. There, at one mean-value k-point, away from Γ, VASP relaxed 15 defect structures with PBEsol, and then, with r²SCAN, the best at each charge that the defect held. A relaxation stops, often at its first step in the second functional, once it is predicted to gain under 4 meV more in the first or 8 meV in the second, and that gain is counted. One that runs out of steps may have up to 50 meV left. The size correction (after Kumagai and Oba) uses a static permittivity of 24 to 36 by axis.", "This Li has no valence electron left to give once the defect's charge is −1, so at +1 and +3 the further holes are on the host's atoms. Only the nearest neighbours are listed, so longer bonds may be left out.", "In such a compound of Bi, HSE06's gap may be too wide as well as too narrow, and the levels' depths err with it.", "The remaining notes are on the crystal's structure and ground state.", "With spin–orbit coupling a gap in r²SCAN is usually too narrow, so it needn't be nearer the real one than the gap without."], "structure": {"cell": {"a": 5.913, "c": 14.847}, "sites": [["Ca", "3a", 0, 0, 0], ["Bi", "3a", 0, 0, 0.2172], ["Bi", "3a", 0, 0, 0.7148], ["Hf", "3a", 0, 0, 0.5053], ["O", "9b", 0.0123, 0.4195, 0.78], ["O", "9b", 0.0284, 0.7519, 0.6079]], "relaxed_in": "r²SCAN", "starting_structure": "a calculated one from the Alexandria database"}, "values": {"host_band_gap_eV": 4.29, "stable_charges": null, "transition_levels": [{"charges": "+3/+1", "above_valence_band_eV": null, "below_conduction_band_eV": null}, {"charges": "+1/-1", "above_valence_band_eV": null, "below_conduction_band_eV": null}]}, "ground_state": {"method": "r²SCAN", "program": "our DFT code", "energy_above_hull_meV_per_atom": 54, "magnetic_order": "none"}, "notes_on_the_results": {"notes": ["VASP then ran HSE06 on four of the defect's structures and on the perfect cell, with the atoms held. Those are the states that were stable in r²SCAN or might become so, and the hybrid hasn't tested any other charge. The valence-band top is the perfect cell's highest level, moved by r²SCAN's step from its k-point to the true top, and the gap of 4.3 eV is HSE06's by our DFT code. These values leave out spin–orbit coupling, which narrows the ground state's gap by 0.59 eV.", "As the Fermi level rises through the gap, the defect's charge seems to go from +3 to +1, then −1. (+3/+1) isn't settled, and came out 0.92 eV above the valence-band top and 3.37 eV below the conduction-band bottom. It takes more than one electron at once (negative U), and there the charge +2 lies 0.24 eV higher. (+1/−1) isn't settled: at a charge of 0, the search for a trapped hole found only one that has at most a quarter of its orbital on any one atom, and whose depth this method can't give. Such a carrier can still be a small polaron that one atom shares with its neighbours. By r²SCAN or r²SCAN+rVV10, with the self-interaction taken out, most that we examined had over two thirds of their orbital on seven atoms. Whatever that state's energy, the charges +1 and −1 cross 0.95 eV above the valence-band top and 3.33 eV below the conduction-band bottom, so the acceptor level is at least that deep. The charge of +1 may not be stable at all, since the state at a charge of 0 may lie lower.", "Counting from the valence-band top, the study from r²SCAN's energies, in the same gap, has (+3/+1) at 0.97 eV; (+1/−1) unsettled at 1.03 eV.", "At a charge of −1, it has 3 O at 2.04 to 2.07 Å, where Ca had 6 O at 2.27 to 2.41 Å (of which 3 O are now 2.68 Å away), and lies 0.4 Å off the site. At a charge of +1, it has 3 O at 2.05 to 2.09 Å, where Ca had 6 O at 2.27 to 2.41 Å (of which 3 O are now 2.66 Å away), and lies 0.4 Å off the site. At a charge of +3, it has 3 O at 2.01 to 2.14 Å, where Ca had 6 O at 2.27 to 2.41 Å (of which 3 O are now 2.64 to 2.77 Å away), and lies 0.4 Å off the site.", "The remaining notes are on the crystal's structure and ground state.", "Without spin–orbit coupling, a wide gap in r²SCAN of an oxide of Bi is typically within about 10% of the measured edge of absorption."], "on_the_method": {"known_error": "Only two deep acceptors' levels were checked, which were 0.06 and 0.13 eV deeper than measured."}}, "run_times": {"this_property": ["Our DFT code, r²SCAN single point (10 atoms, 4×4×4 k-mesh): 7 s on 4 vCPUs (AMD EPYC).", "Our DFT code, HSE06 single point with band energies (10 atoms, 50 k-points, bands at 2 k-points): 36 s on 16 vCPUs (AMD EPYC).", "Our DFT code, r²SCAN single point with band energies (10 atoms, 5×5×5 k-mesh, bands at 4 k-points): 10 s on 4 vCPUs (AMD EPYC).", "Our DFT code, r²SCAN DFPT Γ-point phonons, permittivity and Born charges with their ground state (10 atoms, 4×4×4 k-mesh, further k-points of its own for the field's response): 26 s on 16 vCPUs (AMD EPYC).", "pydefect, finite-size charge corrections, 27 runs: 2 to 4 s each on 4 vCPUs (AMD EPYC), summing to 73 s.", "Its runs, timed or not, include those on the perfect crystal, and the semilocal search for the defect's structures."]}}